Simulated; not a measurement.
{"formula": "CaBi2Ta2O9", "space_group": "Cmc2_1", "property": "elastic stiffness", "method": {"name": "r²SCAN, from the stresses under strains of about 1% with the atoms relaxed, at 0 K", "program": "dft", "known_error": "In our tests of r²SCAN on semiconductors and insulators without moments, the bulk modulus was typically 6% from the measured one (167 crystals), and the shear modulus 4%, mostly too high (57)."}, "notes": ["The constants are the independent ones, in Voigt's notation, with x along a and y in the plane of a and b.", "The first three moduli are a polycrystal's, as Hill's means of Reuss's and Voigt's bounds, and they give the sound speeds and the Debye temperature. The hydrostatic bulk modulus is a single crystal's, in the limit of zero pressure. The minimum conductivity is Cahill's estimate of what vibrations alone would carry in the same solid fully disordered, at high temperature, and isn't the crystal's.", "An elastically stable crystal can still have unstable vibrations.", "The values leave out spin–orbit coupling.", "The remaining notes are on the crystal's structure and ground state.", "With spin–orbit coupling a gap in r²SCAN is usually too narrow, so it needn't be nearer the real one than the gap without."], "caution": "The crystal's structure or ground state is in some doubt; see the notes after the results.", "structure": {"cell": {"a": 25.101, "b": 5.435, "c": 5.491}, "sites": [["Ca", "4a", 0, 0.2447, 0], ["Bi", "8b", 0.1989, 0.2213, 0.0418], ["Ta", "8b", 0.0815, 0.2525, 0.4659], ["O", "4a", 0, 0.3274, 0.4297], ["O", "8b", 0.0615, 0.0371, 0.7342], ["O", "8b", 0.0858, 0.4483, 0.1515], ["O", "8b", 0.1543, 0.1722, 0.4522], ["O", "8b", 0.251, 0.484, 0.2635]], "relaxed_in": "r²SCAN", "starting_structure": "a measured one from the Crystallography Open Database"}, "values": {"bulk_modulus_GPa": 83.0, "shear_modulus_GPa": 67.3, "young_modulus_GPa": 159, "poisson_ratio": 0.18, "elastically_stable": true, "elastic_constants_GPa": {"C11": 139, "C12": 48.3, "C13": 24.5, "C22": 208, "C23": 41.2, "C33": 187, "C44": 78.1, "C55": 50.5, "C66": 74.2}, "density_g_per_cm3": 8.55, "hydrostatic_bulk_modulus_GPa": 81.3, "bulk_modulus_bounds_GPa": [81.3, 84.7], "shear_modulus_bounds_GPa": [65.9, 68.6], "universal_anisotropy_index": 0.24, "bulk_over_shear_modulus": 1.23, "young_moduli_along_x_y_z_GPa": [126, 186, 177], "linear_compressibilities_along_x_y_z_per_TPa": [5.56, 2.72, 4.02], "longitudinal_sound_speed_km_per_s": 4.49, "transverse_sound_speed_km_per_s": 2.8, "mean_sound_speed_km_per_s": 3.09, "debye_temperature_K": 388, "minimum_lattice_thermal_conductivity_W_per_m_K": 1.0}, "ground_state": {"method": "r²SCAN", "program": "dft", "energy_above_hull_meV_per_atom": 0, "magnetic_order": "none"}, "notes_on_the_results": {"notes": ["The remaining notes are on the crystal's structure and ground state.", "Learned potentials relaxed some other structures of this formula and put them higher, and DFT didn't calculate them, so one may still be lower.", "Without spin–orbit coupling, a wide gap in r²SCAN of an oxide of Bi is typically within about 10% of the measured edge of absorption."]}, "run_times": {"this_property": ["r²SCAN relaxation in a fixed cell for the elastic constants, 6 runs (28 atoms, 60 k-points): from 2.2 min (5 steps) to 9.3 min (8 steps) on 4 vCPUs (Intel Xeon), summing to 40 min.", "r²SCAN relaxation in a fixed cell for the elastic constants (28 atoms, 60 k-points, 8 steps): 2.5 min on 16 vCPUs (Intel Xeon).", "Together these used 3.3 vCPU-hours."]}}